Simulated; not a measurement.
{"formula": "Pb2PtCl6", "space_group": "P2_1/c", "property": "electric field gradients and quadrupole couplings", "method": {"name": "r²SCAN+rVV10", "program": "dft", "known_error": "In our tests on 74 crystals, 83 quadrupole couplings of various elements lay typically 10% from the measured ones, and within 25% four times in five, though small ones can be far off."}, "notes": ["The gradients are for atoms at rest. Vzz is the tensor's principal value of largest size. A coupling is the size of eQVzz/h, for the isotope's tabulated quadrupole moment Q (Stone, IAEA, INDC(NDS)-0833, 2021). A site's number counts its element's sites in the structure's order.", "Spin–orbit coupling is left out, which can move the gradients at and beside Pb and Pt. In our tests it moved some heavy elements' by next to nothing, and Bi's in Bi₂Se₃ by over half.", "We haven't compared a gradient at Pb with measurement, so the known error doesn't cover it.", "The remaining notes are on the crystal's structure and ground state.", "In our tests on compounds of Rh, Ir, Pd, Pt or Au with oxygen or a halogen, the gap in r²SCAN+rVV10 was typically 30 to 50% narrower than HSE06's, which may itself be too wide.", "With spin–orbit coupling a gap in r²SCAN+rVV10 is usually too narrow, so it needn't be nearer the real one than the gap without."], "values": {"sites": {"Pb": {"Vzz_1e21_V_per_m2": 10.7, "asymmetry": 0.61}, "Pt": {"Vzz_1e21_V_per_m2": null}, "Cl1": {"Vzz_1e21_V_per_m2": 17.2, "asymmetry": 0.03, "Vzz_axis": "towards a neighbouring Pt", "isotope": "35Cl", "quadrupole_coupling_size_MHz": 34.0, "highest_NQR_line_MHz": 17.0}, "Cl2": {"Vzz_1e21_V_per_m2": 16.8, "asymmetry": 0.42, "Vzz_axis": "towards a neighbouring Pt", "isotope": "35Cl", "quadrupole_coupling_size_MHz": 33.3, "highest_NQR_line_MHz": 17.1}, "Cl3": {"Vzz_1e21_V_per_m2": -9.2, "asymmetry": 0.33, "Vzz_axis": "at 88° to its shortest bond (to Pb)", "isotope": "35Cl", "quadrupole_coupling_size_MHz": 18.2, "highest_NQR_line_MHz": 9.25}}}, "structure": {"cell": {"a": 8.785, "b": 6.109, "c": 8.472, "beta": 91.23}, "sites": [["Pb", "4e", 0.2765, 0.06, 0.6187], ["Pt", "2a", 0, 0, 0], ["Cl", "4e", 0.0436, 0.1918, 0.3515], ["Cl", "4e", 0.247, 0.6151, 0.462], ["Cl", "4e", 0.4348, 0.1272, 0.3302]], "relaxed_in": "r²SCAN+rVV10", "starting_structure": "a guess, made by putting other elements into another crystal's structure, and relaxing or resizing it with learned potentials"}, "ground_state": {"method": "r²SCAN+rVV10", "program": "dft", "energy_above_hull_meV_per_atom": 18, "magnetic_order": "none"}, "notes_on_the_results": {"notes": ["In 10²¹ V/m², Vzz comes out as −17.7 (asymmetry 0.14) at Pt. That isn't given as a value, since it's what is left of large parts that cancel, on which our codes have disagreed.", "By Löwdin's projections, Cl1's p orbital along the axis of Vzz holds 1.62 electrons, and the two across it 1.88 each on average; Cl2's p orbital along the axis of Vzz holds 1.62 electrons, and the two across it 1.88 each on average; Cl3's p orbital along the axis of Vzz holds 1.94 electrons, and the two across it 1.76 each on average. These counts move charge from anions to cations, so they compare only between sites with like neighbours, and to about 0.03 electron. In our tests such counts followed large changes of a gradient, but not always those of about 10%."]}, "run_times": {"this_property": ["r²SCAN+rVV10 single point with electric field gradients (18 atoms, 90 k-points): 15 s on 16 vCPUs (Intel Xeon).", "r²SCAN+rVV10 single point (18 atoms, 90 k-points): 15 s on 16 vCPUs (Intel Xeon).", "Together these used 8.0 vCPU-minutes."]}}